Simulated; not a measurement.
{"formula": "In3Bi", "space_group": "I4/mmm", "property": "Bader charges", "method": {"name": "r²SCAN+rVV10, with Bader's analysis of the density", "program": "our DFT code", "known_error": "In our tests on over 100 crystals, our DFT code's and VASP's mean charges of an element differed by 0.01 e in the median, and by about 0.3 e at most, in perchlorates, where our DFT code's match a calculation with all the electrons."}, "notes": ["A Bader charge is not an oxidation state: in a salt it's usually smaller, and in an alloy it also counts how the atoms share the space.", "Our own script averages the atoms' charges, and gives any maximum of the density on a bond between two like atoms of a non-metal or metalloid to those atoms.", "Electrons between the atoms, as in an electride, count as an atom's unless the density has a maximum there.", "The values leave out spin–orbit coupling."], "values": {"mean_charges_e": {"In": 0.09, "Bi": -0.27}, "mean_basin_volumes_Å3": {"In": 26.2, "Bi": 32.0}}, "structure": {"cell": {"a": 4.908, "c": 9.187}, "sites": [["In", "2a", 0, 0, 0], ["In", "4d", 0, 0.5, 0.25], ["Bi", "2b", 0, 0, 0.5]], "relaxed_in": "r²SCAN+rVV10", "starting_structure": "a calculated one from the Alexandria database"}, "ground_state": {"method": "r²SCAN+rVV10", "program": "our DFT code", "energy_above_hull_meV_per_atom": 56, "magnetic_order": "none"}, "run_times": {"this_property": ["Our DFT code, r²SCAN+rVV10 single point with Bader charges (4 atoms, 2,025 k-points): 14 s on 4 vCPUs (AMD EPYC)."]}}